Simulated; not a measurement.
{"formula": "C13H17BO3", "space_group": "P-1", "property": "Bader charges", "method": {"name": "r²SCAN+rVV10, with Bader's analysis of the density", "program": "our DFT code", "known_error": "In our tests on over 100 crystals, our DFT code's and VASP's mean charges of an element differed by 0.01 e in the median, and by about 0.3 e at most, in perchlorates, where our DFT code's match a calculation with all the electrons."}, "notes": ["Sites are numbered by element in the order of the structure's list, and are given only where an element's atoms differ by 0.05 e or more.", "A Bader charge is not an oxidation state: in a salt it's usually smaller, and in an alloy it also counts how the atoms share the space.", "Our own script averages the atoms' charges, and gives any maximum of the density on a bond between two like atoms of a non-metal or metalloid to those atoms.", "The remaining notes are on the crystal's structure and ground state.", "In a crystal of molecules, the gap in r²SCAN+rVV10 was typically 35 to 45% narrower than by G₀W₀ in our tests."], "structure": {"cell": {"a": 6.433, "b": 9.606, "c": 10.249, "alpha": 104.66, "beta": 95.54, "gamma": 90.3}, "sites": [["C", "2i", 0.0052, 0.1675, 0.469], ["C", "2i", 0.0134, 0.5316, 0.7038], ["C", "2i", 0.0598, 0.3575, 0.3499], ["C", "2i", 0.0754, 0.7187, 0.5925], ["C", "2i", 0.256, 0.0497, 0.8477], ["C", "2i", 0.2241, 0.4948, 0.701], ["C", "2i", 0.2861, 0.6842, 0.5899], ["C", "2i", 0.313, 0.2724, 0.0371], ["C", "2i", 0.3312, 0.2059, 0.8875], ["C", "2i", 0.2725, 0.73, 0.0434], ["C", "2i", 0.3581, 0.5725, 0.6435], ["C", "2i", 0.3821, 0.8886, 0.2725], ["C", "2i", 0.4472, 0.7682, 0.1576], ["H", "2i", 0.0922, 0.5274, 0.2515], ["H", "2i", 0.1144, 0.8955, 0.4976], ["H", "2i", 0.1003, 0.041, 0.8796], ["H", "2i", 0.1524, 0.2589, 0.0584], ["H", "2i", 0.2214, 0.3265, 0.3488], ["H", "2i", 0.1304, 0.7055, 0.0843], ["H", "2i", 0.2484, 0.0056, 0.7385], ["H", "2i", 0.2344, 0.8559, 0.3016], ["H", "2i", 0.3613, 0.9849, 0.8965], ["H", "2i", 0.2424, 0.8199, -0.0024], ["H", "2i", 0.3538, 0.3873, 0.066], ["H", "2i", 0.3085, 0.6369, 0.9641], ["H", "2i", 0.3907, 0.7435, 0.5445], ["H", "2i", 0.4149, 0.2202, 0.1008], ["H", "2i", 0.3568, 0.9881, 0.2411], ["H", "2i", 0.5201, 0.5425, 0.6407], ["H", "2i", 0.502, 0.0897, 0.6391], ["B", "2i", 0.313, 0.3751, 0.7659], ["O", "2i", 0.1898, 0.141, 0.4842], ["O", "2i", 0.1922, 0.284, 0.8118], ["O", "2i", 0.4772, 0.642, 0.2114]], "relaxed_in": "r²SCAN+rVV10", "starting_structure": "a measured one from the Crystallography Open Database"}, "values": {"mean_charges_e": {"C": 0.08, "H": 0.04, "B": 2.28, "O": -1.29}, "charges_of_unlike_sites_e": {"C1": 1.0, "C2": -0.03, "C3": -0.03, "C4": -0.04, "C5": -0.01, "C6": -0.66, "C7": -0.05, "C8": -0.03, "C9": 0.47, "C10": -0.02, "C11": -0.04, "C12": -0.02, "C13": 0.46, "H1": 0.08, "H2": 0.07, "H3": 0.02, "H4": 0.02, "H5": 0.07, "H6": 0.05, "H7": 0.03, "H8": 0.02, "H9": 0.0, "H10": 0.0, "H11": 0.04, "H12": 0.02, "H13": 0.08, "H14": 0.01, "H15": 0.01, "H16": 0.06, "H17": 0.04, "O1": -1.18, "O2": -1.34, "O3": -1.35}, "mean_basin_volumes_Å3": {"C": 9.7, "H": 6.9, "B": 2.1, "O": 16.9}}, "ground_state": {"method": "r²SCAN+rVV10", "program": "our DFT code", "energy_above_hull_meV_per_atom": 165, "magnetic_order": "none"}, "notes_on_the_results": {"notes": ["The basins leave out 2% of the cell, where the density is under 0.001 electrons per bohr³.", "The remaining notes are on the crystal's structure and ground state.", "Its volume ends 8% smaller than in the measured structure from which it began. The calculation leaves out thermal and zero-point expansion."]}, "run_times": {"this_property": ["Our DFT code, r²SCAN+rVV10 single point with Bader charges (68 atoms, 72 k-points): 39 s on 16 vCPUs (AMD EPYC)."]}}